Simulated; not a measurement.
{"formula": "Ba2NH", "space_group": "R-3m", "property": "point defect", "of": {"defect": "Na on Ba's site"}, "method": {"name": "HSE06 supercell at one k-point, with the atoms held where r²SCAN left them after a search in PBEsol, and corrected for its size", "program": "VASP 6.6.1, with our DFT code for the band gap and the permittivities, and pydefect 0.10.1 for the correction"}, "notes": ["Charges from +3 to −1 were calculated, in a supercell of 48 atoms whose images lie 10.8 Å apart. There, at one mean-value k-point, away from Γ, VASP relaxed 20 defect structures with PBEsol, and then, with r²SCAN, the best at each charge that the defect held. A relaxation stops, often at its first step in the second functional, once it is predicted to gain under 4 meV more in the first or 8 meV in the second, and that gain is counted. One that runs out of steps may have up to 50 meV left. The size correction (after Kumagai and Oba) uses a static permittivity of 15 to 105 by axis.", "Each charge's spin was chosen at a k-point that splits degenerate levels, and in PBEsol unless another came close there, so a higher one may be the true one. Only the nearest neighbours are listed, so longer bonds may be left out.", "The remaining notes are on the crystal's structure and ground state.", "A real form can lie above another if it is made at high pressure or temperature. DFT can also misrank two forms, as r²SCAN puts rutile above anatase, and hcp Co above bcc.", "The gap in r²SCAN is typically 20 to 30% too narrow, by our tests."], "caution": "Some of these results are doubtful; see the notes after them.", "structure": {"cell": {"a": 4.008, "c": 20.714}, "sites": [["Ba", "6c", 0, 0, 0.2609], ["N", "3a", 0, 0, 0], ["H", "3b", 0, 0, 0.5]], "relaxed_in": "r²SCAN", "starting_structure": "a measured one from the Crystallography Open Database"}, "values": {"host_band_gap_eV": 1.98, "stable_charges": [2, -1], "further_charges_may_be_stable": true, "transition_levels": [{"charges": "+2/-1", "above_valence_band_eV": 1.13, "below_conduction_band_eV": 0.85}]}, "ground_state": {"method": "r²SCAN", "program": "our DFT code", "energy_above_hull_meV_per_atom": 13, "magnetic_order": "none"}, "notes_on_the_results": {"notes": ["VASP then ran HSE06 on five of the defect's structures and on the perfect cell, with the atoms held. Those are the states that were stable in r²SCAN or might become so, and the hybrid hasn't tested any other charge. The valence-band top is the perfect cell's highest level, moved by r²SCAN's step from its k-point to the true top, and the gap of 2.0 eV is HSE06's by our DFT code.", "A charge of +3 isn't counted, since in r²SCAN the last carrier at +3 lies on the host, and is repelled by the defect.", "As the Fermi level rises through the gap, the defect's charge seems to go from +3 to +2, then −1. (+3/+2) isn't settled, and came out 0.43 eV above the valence-band top and 1.55 eV below the conduction-band bottom. (+2/−1) lies 1.13 eV above the valence-band top and 0.85 eV below the conduction-band bottom. It takes more than one electron at once (negative U), and there the charge +1 lies 0.10 eV higher and 0 lies 0.31 eV higher.", "Counting from the valence-band top, the study from r²SCAN's energies, in the same gap, has (+3/+2) at 0.45 eV; (+2/−1) at 1.07 eV. Not all of that study's levels are settled.", "At a charge of −1, it has 3 N at 2.74 Å and 3 H at 3.23 to 3.26 Å, where Ba had 3 N at 2.76 Å and 3 H at 3.03 Å, and lies 0.3 Å off the site. At a charge of +2, with one unpaired electron and 74% of the atoms' spin on two N, it has 2 N at 2.30 to 2.82 Å and 2 H at 2.45 to 2.61 Å, where Ba had 3 N at 2.76 Å and 3 H at 3.03 Å (of which 1 N is now 3.53 Å away and 1 H is now 3.35 Å away), and lies 0.5 Å off the site, and one N atom has moved 3.4 Å off its site, and two N have formed a bond of 1.24 Å. At a charge of +3, with two unpaired electrons and 81% of the atoms' spin on two N, it has 3 H at 2.36 to 3.16 Å and 3 N at 2.40 to 2.99 Å, where Ba had 3 N at 2.76 Å and 3 H at 3.03 Å, and lies 0.6 Å off the site, and one N atom has moved 2.5 Å off its site, and two N have formed a bond of 1.25 Å.", "In r²SCAN another spin lay about as low at a charge of +3. The hybrid wasn't run with that spin, so such a charge may be more stable than it seems here.", "The remaining notes are on the crystal's structure and ground state.", "The crystal lies 13 meV per atom above another structure of this formula, one from OQMD in space group P-3m1."], "on_the_method": {"known_error": "Only two deep acceptors' levels were checked, which were 0.06 and 0.13 eV deeper than measured."}}, "run_times": {"this_property": ["Our DFT code, r²SCAN single point, 2 runs (4 atoms): 6 s (108 k-points) and 7 s (400 k-points) on 4 vCPUs (AMD EPYC).", "Our DFT code, HSE06 single point with band energies (4 atoms, 196 k-points, bands at 5 k-points): 43 s on 16 vCPUs (AMD EPYC).", "Our DFT code, r²SCAN single point with band energies (4 atoms, 196 k-points, bands at 4 k-points): 6 s on 4 vCPUs (AMD EPYC).", "Our DFT code, r²SCAN DFPT Γ-point phonons, permittivity and Born charges with their ground state (4 atoms, 196 k-points, further k-points of its own for the field's response): 27 s on 4 vCPUs (AMD EPYC).", "Our DFT code, r²SCAN DFPT Γ-point phonons with their ground state (4 atoms, 784 k-points): 12 s on 16 vCPUs (AMD EPYC).", "pydefect, finite-size charge corrections, 26 runs: 2 to 5 s each on 4 vCPUs (AMD EPYC), summing to 62 s.", "Its runs, timed or not, include those on the perfect crystal, and the semilocal search for the defect's structures."]}}